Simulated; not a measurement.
{"formula": "SbN2Te2", "space_group": "C2/m", "property": "plasma frequency and Fermi velocity", "method": {"name": "r²SCAN+rVV10", "program": "The DFT code and BoltzTraP2 26.3.1", "known_error": "In our tests on 28 metals, its plasma frequencies missed the measured ones by 13% in the median and were mostly too high, most of all in the magnets Fe and FeSn, at 1.7 and 2.6 times the measured."}, "notes": ["BoltzTraP2 interpolated the bands from 1030 irreducible k-points. The sums over the Fermi surface are at 300 K, without spin–orbit coupling. The plasma frequency is Drude's, unscreened. All electrons are taken to have one mean free path λ, which isn't calculated. Correlations that make electrons heavier are left out."], "caution": "Some of these results are doubtful; see the notes after them.", "structure": {"cell": {"a": 7.053, "b": 4.077, "c": 11.292, "beta": 114.27}, "sites": [["Sb", "2a", 0, 0, 0], ["N", "4i", 0.4386, 0.5, 0.5178], ["Te", "4i", 0.4504, 0, 0.1777]], "relaxed_in": "r²SCAN+rVV10", "starting_structure": "a calculated one from the Alexandria database"}, "values": {"plasma_frequency_eV": 2.59, "rms_fermi_velocity_1e5_m_per_s": 4.59, "resistivity_times_mean_free_path_1e-16_ohm_m2": 37.9, "lowest_plasma_frequency_eV": 0.11, "highest_plasma_frequency_eV": 3.19, "resistivity_times_mean_free_path_along_best_axis_1e-16_ohm_m2": 25.0, "resistivity_times_mean_free_path_along_worst_axis_1e-16_ohm_m2": null}, "ground_state": {"method": "r²SCAN+rVV10", "program": "dft", "energy_above_hull_meV_per_atom": 75, "magnetic_order": "none"}, "notes_on_the_results": {"notes": ["The plasma frequency is 3.19 eV along a, 3.15 along b and 0.11 normal to the ab plane, with a root mean square of 2.59. On their own k-mesh, these sums have 0.36 states per eV and atom at the Fermi level.", "The resistivity times λ is 25.0 × 10⁻¹⁶ Ω m² along a, 25.7 along b and 8800 normal to the ab plane, with a harmonic mean of 37.9. A product of over 999 isn't given as a value, since it is only rough, and the k-mesh's noise can make it far too low.", "A plasma frequency under 0.2 eV may be mostly the k-mesh's noise.", "The remaining notes are on the crystal's structure and ground state.", "The crystal's relaxation moved far from the starting structure."]}, "run_times": {"this_property": ["r²SCAN+rVV10 single point with band energies, 5 runs (5 atoms, 300 k-points): from 8 s (bands at 148 k-points) to 20 s (bands at 320 k-points) on 16 vCPUs, summing to 76 s.", "BoltzTraP2, band interpolation and Boltzmann transport, 3 runs (5 atoms, 3 bands): from 4 s (148 irreducible k-points) to 6 s (1,030 irreducible k-points) on 4 vCPUs (AMD EPYC), summing to 14 s.", "Together these used 21 vCPU-minutes."]}}